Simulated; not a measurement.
{"formula": "Ca6PtO8", "space_group": "Fm-3m", "property": "refractive index and optical absorption", "method": {"name": "r²SCAN by independent particles, moved to HSE06's gap, without excitons, local fields, phonons or spin–orbit coupling", "program": "dft", "known_error": "In our tests on 54 crystals with direct gaps over 1.2 eV, it missed the refractive index measured below the gap by 3% on average, while Abbe numbers were about a quarter too high, and absorption near the edge was often only half the measured."}, "notes": ["If p, d or f levels of Pt form a band edge, spin–orbit coupling mixes them, which can brighten a weak or forbidden transition, though not one that parity forbids.", "If this gap lies between the filled and the empty d levels of Pt, excitations within that shell can absorb light far below it.", "The onsets share the error of HSE06's gap. We have no test on such crystals, and in our tests on nine compounds of Pd, Pt or Ir without moments, none an oxide, fluoride or chloride, HSE06 missed the measured gap by 0.3 eV on average, either way.", "The remaining notes are on the crystal's structure and ground state.", "In our tests on compounds of Rh, Ir, Pd, Pt or Au with oxygen or a halogen, the gap in r²SCAN was typically 30 to 50% narrower than HSE06's, which may itself be too wide.", "With spin–orbit coupling a gap in r²SCAN is usually too narrow, so it needn't be nearer the real one than the gap without."], "caution": "Some of these results are doubtful; see the notes after them.", "values": {"refractive_index_at_long_wavelengths": 1.91, "electronic_permittivity": 3.66, "refractive_index_at_589_nm": 1.95, "abbe_number": 31, "onset_of_direct_absorption_at_1_per_μm_eV": 4.14, "onset_above_band_gap_eV": 0.55, "onset_of_direct_absorption_at_10_per_μm_eV": 5.38, "direct_absorption_at_589_nm_per_μm": 0, "efficiency_of_an_ideal_solar_cell_0.5_μm_thick_by_direct_absorption_percent": 0.0}, "structure": {"cell": {"a": 9.444}, "sites": [["Ca", "24d", 0, 0.25, 0.25], ["Pt", "4a", 0, 0, 0], ["O", "8c", 0.25, 0.25, 0.25], ["O", "24e", 0.2206, 0, 0]], "relaxed_in": "r²SCAN", "starting_structure": "a guess, made by putting other elements into another crystal's structure, and relaxing or resizing it with learned potentials"}, "ground_state": {"method": "r²SCAN", "program": "dft", "energy_above_hull_meV_per_atom": 0, "magnetic_order": "none"}, "notes_on_the_results": {"notes": ["Every transition is moved up by 1.33 eV, which makes the least direct gap 3.59 eV, as in HSE06. That is also its band gap.", "The transition across r²SCAN's least direct gap, at X, is forbidden or nearly so: its Kane energy 2|p|²/m is under 0.01 eV. The first transition at that point whose mean Kane energy is 1 eV or more lies 1.54 eV higher.", "Direct absorption that is under 1 per μm, but can still matter in a thick piece, begins at the least direct gap of 3.59 eV.", "Up to 11 eV, the mean ε₂, smoothed, has peaks of 5.1 at 6.0 eV and 5.6 at 7.3 eV.", "Spin–orbit coupling, which is left out, narrows the least direct gap by 0.14 eV, and may move the onsets by as much."]}, "run_times": {"this_property": ["HSE06 single point (15 atoms, 4×4×4 k-mesh): 15 s on 16 vCPUs (AMD EPYC).", "r²SCAN single point with independent-particle optics, 2 runs (15 atoms, 5×5×5 k-mesh): 10 s (1 k-point for the optics, 57 empty bands) and 47 s (81 empty bands) on 4 vCPUs (AMD EPYC).", "Together these used 7.8 vCPU-minutes."]}}